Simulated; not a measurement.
{"formula": "Ca2ThNpAs4", "space_group": "P2/m", "property": "relaxed structure and formation energy", "method": {"name": "r²SCAN+rVV10", "program": "dft", "known_error": "On compounds of Pa to Cm in our tests, with or without rVV10, it missed over 50 measured formation enthalpies by 0.07 to 0.08 eV per atom and 147 volumes by 2.2% on average."}, "notes": ["A learned potential took the relaxation's first steps, and DFT finished it. No distortion of lower symmetry was looked for, except any that an order of spins or orbitals brings, so the crystal may be unstable against one.", "The values with spin–orbit coupling rest on a further run, with no atom moved and the spins started along c. All the others leave it out. With Pa to Cm we haven't tested the coupling's effect on the formation energy against measurement, and it can differ much between functionals and between programs.", "The hull is built from a list of measured and predicted phases of these elements, in the same method. Most of those were relaxed by a learned potential and then loosely by DFT, which in a few left the potential's cell as it was.", "In our tests the cohesive energies of Th to Cm missed by up to 1 eV per atom.", "A label such as Ca1 counts that element's sites, in the structure's order.", "Through its 6 As, Ca1 shares edges with 6 Ca, 4 Th and 2 Np, and corners with 6 Np. Through its 6 As, Ca2 shares edges with 6 Ca, 2 Th and 4 Np, and corners with 6 Th. Through its 6 As, Th shares edges with 6 Ca, 2 Th and 4 Np, and corners with 6 Ca. Through its 6 As, Np shares edges with 6 Ca, 4 Th and 2 Np, and corners with 6 Ca.", "The formation energy is relative to fcc Ca, fcc Th, α-Np and grey As.", "Our list of phases has no other structure of this formula, so none was compared.", "A partly filled 5f shell has several states in r²SCAN, and a calculation can end in one that is up to 0.1 eV per atom above the lowest, with another gap and another ranking of the magnetic orders.", "The moments on neptunium are the spins alone, without the orbital moment, which opposes the spin and is usually as large or larger. The real moments on neptunium, and their order, may be quite different, or they may vanish.", "Thorium and neptunium have no stable isotopes, so this crystal is radioactive.", "Its gap is called direct or indirect in the zone of the magnetic cell, which is twice as large as the crystal's primitive cell and folds its bands.", "With spin–orbit coupling a gap in r²SCAN+rVV10 is usually too narrow, so it needn't be nearer the real one than the gap without.", "r²SCAN+rVV10 can choose the wrong magnetic order, or give one to a crystal that really has none."], "caution": "Some of these results are doubtful; see the notes after them.", "structure": {"cell": {"a": 7.268, "b": 4.236, "c": 7.325, "beta": 109.68}, "sites": [["Ca", "1a", 0, 0, 0], ["Ca", "1f", 0, 0.5, 0.5], ["Th", "1e", 0.5, 0.5, 0], ["Np", "1g", 0.5, 0, 0.5], ["As", "2m", 0.2602, 0, 0.7478], ["As", "2n", 0.2642, 0.5, 0.2605]], "relaxed_in": "r²SCAN+rVV10", "before_relaxation": {"source": "a calculated one from the Alexandria database", "space_group": "P2/m", "cell": {"a": 7.301, "b": 4.245, "c": 7.336, "beta": 109.63}, "sites": [["Ca", "1a", 0, 0, 0], ["Ca", "1f", 0, 0.5, 0.5], ["Th", "1e", 0.5, 0.5, 0], ["Np", "1g", 0.5, 0, 0.5], ["As", "2m", 0.2617, 0, 0.7467], ["As", "2n", 0.2674, 0.5, 0.2632]]}}, "values": {"formation_energy_eV_per_atom": -1.46, "energy_above_hull_meV_per_atom": 11, "cohesive_energy_eV_per_atom": 4.95, "band_gap_eV": 0.72, "gap_is_direct": true, "least_direct_gap_eV": 0.72, "density_g_per_cm3": 6.64, "volume_Å3_per_atom": 26.54, "magnetic_order": "antiferromagnetic", "kind_of_order_is_decided_in_this_method": true, "net_moment_μB_per_formula_unit": 0.0, "formation_energy_with_spin_orbit_eV_per_atom": -1.459, "band_gap_with_spin_orbit_eV": 0.61, "dimensions_of_bonding": 3, "is_polar": false, "nearest_neighbours_Å": {"Np–As": 2.91, "Th–As": 2.96, "Ca–As": 3.01}, "neighbours": {"Ca1": "6 As at 3.06 Å [CaAs₆ octahedron]", "Ca2": "6 As at 3.01 Å [CaAs₆ octahedron]", "Th": "6 As at 2.96 Å [ThAs₆ octahedron, angles 87 to 93°]", "Np": "6 As at 2.91 Å [NpAs₆ octahedron, angles 87 to 93°]", "As1": "1 Np at 2.91 Å, 2 Th at 2.96 Å and 3 Ca (2 at 3.01 and 1 at 3.06 Å)", "As2": "2 Np at 2.91 Å, 1 Th at 2.96 Å and 3 Ca (1 at 3.01 and 2 at 3.06 Å)"}, "lowest_mixture_of_other_formulas": [{"formula": "CaThAs2", "space_group": "R-3m", "share_of_atoms": 0.5, "formation_energy_eV_per_atom": -1.596, "structure_is_from": "Alexandria"}, {"formula": "CaNp5As6", "space_group": "C2/m", "share_of_atoms": 0.3, "formation_energy_eV_per_atom": -1.381, "structure_is_from": "Alexandria"}, {"formula": "CaAs", "space_group": "P-62m", "share_of_atoms": 0.2, "formation_energy_eV_per_atom": -1.292, "structure_is_from": "the Materials Project"}], "energy_above_that_mixture_meV_per_atom": 11}, "notes_on_the_results": {"notes": ["Spin–orbit coupling changes the gap by at most a third, and on average narrows the direct gaps by under a third of the least one, so the bands are taken not to be inverted by it.", "At its size, the gap in r²SCAN+rVV10 is typically 20 to 40% too narrow, by our tests, and can be under half the real one."]}, "run_times": {"relaxation_and_ground_state": ["The learned potential PET-OMat, first guess at the structure, which DFT may not use (8 atoms): 12 s on 4 vCPUs (AMD EPYC).", "r²SCAN+rVV10 single point (8 atoms, 48 k-points, spin-polarised): 35 s on 4 vCPUs (AMD EPYC).", "r²SCAN+rVV10 single point, 14 runs (spin-polarised): from 16 s (8 atoms, 240 k-points, light settings) to 2.8 min (16 atoms, 105 k-points) on 16 vCPUs (AMD EPYC), summing to 9.2 min.", "r²SCAN+rVV10 relaxation, 2 runs (spin-polarised): 85 s (8 atoms, 200 k-points, 5 steps) and 1.7 min (16 atoms, 48 k-points, 4 steps) on 16 vCPUs (AMD EPYC).", "r²SCAN+rVV10 single point with band energies, 4 runs (16 atoms, spin-polarised): from 52 s (30 k-points, bands at 9 k-points) to 3.9 min (105 k-points, bands at 105 k-points) on 16 vCPUs (AMD EPYC), summing to 10 min.", "r²SCAN+rVV10+SOC single point with band energies, 2 runs (16 atoms, 30 k-points): 3.8 min (bands at 9 k-points) and 10 min (with a search for the band edges over many further k-points) on 16 vCPUs (AMD EPYC).", "Together these used 9.8 vCPU-hours."]}}